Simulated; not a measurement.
{"subject": "Diffusion of one Mn adatom on bare TaC(100)", "series": ["Adatoms on bare TaC(100), in which the adatom changes", "Mn adatoms on bare faces of compounds and semiconductors, in which the substrate changes"], "substrate": "The cell has Ta₃₆C₃₆ and one adatom, in 9.45 × 9.45 Å at 90°, and is 22.2 Å high. The slab was cut from the bulk crystal, with 4 atomic layers. The lowest 2 are held at the bulk's places. Its lattice constants are r²SCAN+rVV10's. The clean slab was relaxed in each semilocal method, also from one random shake, which found nothing lower by over 0.02 eV.", "method": {"r²SCAN+rVV10": "Plane-wave PAW in the DFT code, with a cutoff of 510 eV (the middle of a smooth one), 4 × 4 k-points shifted off Γ, Gaussian smearing of 0.15 eV extrapolated to zero, and a dipole correction. Spin is collinear, with a free moment. Each site and saddle is converged to 0.03 eV/Å on DFT's own forces, and each saddle's DFT curvature along its path is negative or nearly zero, unless a doubt says otherwise. Forces had an SCF tolerance of 1e-6 eV an atom, which is looser than the default. Each energy had the default, and the program's search for lower electronic states.", "rev-vdW-DF2": "Converged in the same way in the same cell, with a cutoff of 420 eV. Its points began at r²SCAN+rVV10's, and it had no search of its own for other sites or paths.", "RPBE": "Converged in the same way in the same cell, with a cutoff of 420 eV. Its points began at r²SCAN+rVV10's, and it had no search of its own for other sites or paths.", "search": "The learned potential PET-OMat-S v1.0.0, corrected to this case's 13 r²SCAN+rVV10 points, proposed the structures. From 6 unlike places it found 1 site and traced 1 path between sites. Exchange with the surface's atoms isn't covered. Every energy here is DFT's, but which sites a saddle joins, and the stability of each point in other directions, rest on that corrected potential.", "left_out": "The energies have no zero-point or thermal part, and no spin–orbit coupling. The cell is neutral, and the surface has no defects but those named."}, "known_errors": ["Against 87 measured barriers on flat faces, mostly of metals, r²SCAN+rVV10's median error is 26% (0.08 eV), more often too high than too low, which misses our mark of 20%. Between cases that share an adatom or a substrate and differ by over 0.1 eV, it has the right order in 169 of 186 pairs, with a mean error of 47% of the mean difference. The measurements have errors too, and those of different laboratories sometimes differ severalfold. Only 9 of them aren't on metals (Ge(001), Si(001), TiO2(110), graphene), and there the median error is 31% (0.09 eV), or 26% in PBEsol.", "Against 26 measured adsorption energies of metal atoms, nearly all on metals, r²SCAN+rVV10's median error is 26% (0.53 eV; always guessing the measured median gives 15%), and it binds too strongly in 21. That misses our mark of 10%.", "A harder search from other starts, begun on another potential, was made for 19 random cases of this sort (4 slower ones, on the less symmetric faces above all, had not ended, and may do worse). It changed 1 of 18 barriers by over 0.03 eV (+0.12 eV), and 3 more had a value in only one of the searches. Rearranged structures are only met by chance, and it met one over 0.1 eV below the usual search's lowest in 4 of those cases. In one its lowest site was 0.1 eV (3%) lower.", "Thicker or wider slabs of this sort weren't tried with an adatom."], "meanings": "An adsorption energy is from the clean slab and the free atom, and is negative where the atom binds. A barrier for hopping is the highest saddle on the lowest route that was found from the adatom's lowest site to a copy of it, less that site's energy. A structure counts as rearranged, and not as a site, if an atom of the slab has left its place, or if the adatom lies over 2 Å below where it would touch the slab from above (by covalent radii).", "energies_eV": {"barrier for hopping, in the easiest direction": {"r²SCAN+rVV10": 0.183, "rev-vdW-DF2": 0.189, "RPBE": 0.175}, "adsorption energy": {"r²SCAN+rVV10": -2.161, "rev-vdW-DF2": -2.217, "RPBE": -1.693}}, "agreement_between_methods": ["The barrier for hopping spans 0.014 eV among these 3 methods, or 8% of their mean size.", "The adsorption energy spans 0.524 eV among these 3 methods, or 26% of their mean size.", "They agree on the sign of each energy that more than one of them gives."], "rates_per_second": {"about": "At 25, 100, 250 and 400 °C, for crossing one copy of that saddle from the site that its barrier counts from, by transition-state theory with no tunnelling or recrossing. Every method takes r²SCAN+rVV10's prefactors, which treat the adatom alone, on a held slab, as a quantum harmonic oscillator. The prefactors haven't been checked against measurements, and an error of 0.1 eV in a barrier changes a rate 49-fold at 25 °C and 5.6-fold at 400 °C.", "hopping, in the easiest direction": {"prefactor": "7.7e11, 7.7e11, 7.7e11, 7.7e11 (from vibrations of 1.6, 1.6 and 5.9 THz at the site, and 4.0 and 4.7 THz across the saddle)", "r²SCAN+rVV10": "6.2e8, 2.6e9, 1.3e10, 3.3e10", "rev-vdW-DF2": "4.9e8, 2.2e9, 1.2e10, 3.0e10", "RPBE": "8.5e8, 3.3e9, 1.6e10, 3.8e10", "fastest_over_slowest": "1.7, 1.5, 1.4, 1.3"}}, "routes_in_r²SCAN+rVV10": {"barrier for hopping, in the easiest direction": "Routes of this height span the whole plane. On the corrected potential one of them has 1 move, of 3.1 Å, and advances by (-3.1, 0.0) Å."}, "sites_and_saddles_in_r²SCAN+rVV10": {"lowest site": {"nearest_neighbours_A": "1 C at 2.02, 4 Ta at 3.07", "height_over_the_clean_slab's_outermost_atom_A": 1.96, "most_displaced_atom_of_the_slab": "Ta, by 0.09 Å", "adatom's_Bader_charge_e": 0.29, "adatom's_Hirshfeld_moment_muB": 4.7, "cell's_moment_muB": 4.05, "change_in_the_work_function_eV": 0.36, "atoms_around_the_adatom_A": "Mn 0.00 0.00 0.00; C 0.00 0.00 -2.02; Ta -1.59 1.59 -2.09; Ta -1.59 -1.60 -2.09; Ta 1.60 1.59 -2.09; Ta 1.60 -1.60 -2.09; C -3.16 0.00 -1.97; C 0.00 3.16 -1.97; C 0.00 -3.17 -1.97; C 3.17 0.00 -1.97; Ta 0.00 0.00 -4.19"}, "saddle of the hop": {"energy_over_the_lowest_site_eV": 0.183, "nearest_neighbours_A": "1 C at 2.47, 1 C at 2.48, 2 Ta at 2.68", "height_over_the_clean_slab's_outermost_atom_A": 1.97, "most_displaced_atom_of_the_slab": "Ta, by 0.09 Å", "adatom's_Bader_charge_e": 0.29, "adatom's_Hirshfeld_moment_muB": 4.62, "cell's_moment_muB": 3.75, "change_in_the_work_function_eV": 0.19, "adatom's_rough_share_of_the_motion_along_the_path": 0.99, "atoms_around_the_adatom_A": "Mn 0.00 0.00 0.00; C -1.57 0.00 -1.91; C 1.58 0.00 -1.91; Ta 0.00 -1.65 -2.11; Ta 0.00 1.65 -2.11; C -1.58 3.16 -1.97; C -1.58 -3.16 -1.97; C 1.58 -3.16 -1.97; C 1.58 3.16 -1.97; Ta -3.15 -1.58 -2.14; Ta -3.15 1.58 -2.14; Ta 3.15 -1.58 -2.14; Ta 3.15 1.58 -2.14"}}, "clean_surface": {"work_function_eV": {"r²SCAN+rVV10": 3.59, "rev-vdW-DF2": 3.88, "RPBE": 3.41}, "top_layer's_d_band_centre_from_the_Fermi_level_eV": {"r²SCAN+rVV10": {"Ta": 0.7}}}, "free_atom": {"moment_muB": {"r²SCAN+rVV10": 5.0, "rev-vdW-DF2": 5.0, "RPBE": 5.0}}, "run_times": ["r²SCAN+rVV10 relaxation of a clean slab (72 atoms): 499 s on 16 vCPUs (AMD EPYC).", "search for sites and paths on the learned potential PET-OMat-S v1.0.0 (73 atoms): 43 s on 8 vCPUs (Intel Xeon).", "r²SCAN+rVV10 single points that steer the search in the DFT code, 3 runs (73 atoms): 451 to 915 s each on 16 vCPUs (AMD EPYC, AMD EPYC 9755, Intel Xeon).", "search for sites and paths on the learned potential PET-OMat-S v1.0.0, corrected to the DFT points so far, 3 runs (73 atoms): 76 to 137 s each on 8 vCPUs (AMD EPYC).", "r²SCAN+rVV10 points that settle a minimum, and its search for lower states, in the DFT code (73 atoms): 729 s on 16 vCPUs (Intel Xeon).", "r²SCAN+rVV10 points that settle a saddle, and its search for lower states, in the DFT code (73 atoms): 2,330 s on 16 vCPUs (Intel Xeon).", "r²SCAN+rVV10 single point of a clean slab, with the search for lower states, in the DFT code (72 atoms): 464 s on 16 vCPUs (AMD EPYC).", "r²SCAN+rVV10 states of a free atom in the DFT code (1 atoms): 39 s on 8 vCPUs (AMD EPYC).", "r²SCAN+rVV10 single points for the adatom's vibrations in the DFT code, 2 runs (73 atoms): 1,311 to 1,763 s each on 16 vCPUs (AMD EPYC 9755, Intel Xeon).", "rev-vdW-DF2 relaxation of a clean slab, 2 runs (72 atoms): 44 to 298 s each on 16 vCPUs (AMD EPYC).", "rev-vdW-DF2 single point of a clean slab, with the search for lower states, in the DFT code (72 atoms): 289 s on 16 vCPUs (AMD EPYC).", "rev-vdW-DF2 states of a free atom in the DFT code (1 atoms): 22 s on 8 vCPUs (AMD EPYC).", "rev-vdW-DF2 points that settle a minimum, and its search for lower states, in the DFT code (73 atoms): 411 s on 16 vCPUs (AMD EPYC).", "rev-vdW-DF2 points that settle a saddle, and its search for lower states, in the DFT code (73 atoms): 908 s on 16 vCPUs (Intel Xeon).", "RPBE relaxation of a clean slab, 2 runs (72 atoms): 25 to 300 s each on 16 vCPUs (AMD EPYC).", "RPBE single point of a clean slab, with the search for lower states, in the DFT code (72 atoms): 260 s on 16 vCPUs (AMD EPYC).", "RPBE states of a free atom in the DFT code (1 atoms): 13 s on 8 vCPUs (AMD EPYC).", "RPBE points that settle a minimum, and its search for lower states, in the DFT code (73 atoms): 473 s on 16 vCPUs (AMD EPYC).", "RPBE points that settle a saddle, and its search for lower states, in the DFT code (73 atoms): 1,271 s on 16 vCPUs (Intel Xeon)."]}